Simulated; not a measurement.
{"formula": "PdAg2Au", "space_group": "F-43m", "property": "optical response and colour of a metal", "method": {"name": "r²SCAN", "program": "dft", "known_error": "In our tests on 21 metals, its reflectance near 633 nm missed the measured one by 4 percentage points in the median, but by 19 to 28 in copper, TiN and AuAl₂, and in an earlier test by 38 in VN."}, "notes": ["The spectrum is that of independent particles, without local fields or spin–orbit coupling. The free electrons' damping isn't calculated, but taken as 0.1 eV. The transitions between bands are smeared by 0.1 eV, and their lifetimes, which would smooth peaks and dips, are left out.", "A reflectance is a flat surface's at normal incidence, and the colour is that of its mirror reflection in daylight. They and ε are means over polarisations. The film is free-standing and has that mean ε, and the sunlight is AM1.5G. The sphere is far smaller than the wavelength, and a value for a range is a mean over photon energy.", "r²SCAN puts the filled d bands of Ag and Au too high, so any transitions from them begin too low, in a true metal by some tenths of an eV.", "The lowest plasmon is taken as the first energy at which ε₁ rises through zero with an ε₂ under 2, or under 5 if that zero is sharp."], "values": {"unscreened_plasma_energy_of_free_electrons_eV": 6.75, "lowest_plasmon_eV": null, "interband_onset_eV": null, "reflectance_percent": {"450 nm": 53, "550 nm": 53, "633 nm": 60, "650 nm": 62}, "permittivity_at_633_nm": {"ε1": -6.8, "ε2": 11}, "interband_ε2": {"0.5 eV": 82, "0.75 eV": 16, "1 eV": 7.5, "1.25 eV": 8.0, "1.5 eV": 11, "2 eV": 9.9, "3 eV": 8.2, "5 eV": 3.9}, "plasmonic_quality_−ε1/ε2_at_633_nm": 0.65, "colour_CIELAB": {"L*": 79, "a*": 3, "b*": 1, "C*": 4}, "sunlight_absorbed_by_an_opaque_piece_percent": 31, "daylight_through_a_10_nm_film_percent": 36, "absorption_of_a_small_sphere_in_water_um2_per_um3": {"400 to 700 nm": 25, "700 to 1350 nm": 5.4}, "mean_interband_ε2_from_800_to_2500_nm": 17}, "structure": {"cell": {"a": 6.451}, "sites": [["Pd", "4a", 0, 0, 0], ["Ag", "4b", 0.5, 0.5, 0.5], ["Ag", "4c", 0.25, 0.25, 0.25], ["Au", "4d", 0.75, 0.75, 0.75]], "relaxed_in": "r²SCAN", "starting_structure": "a calculated one from the Open Quantum Materials Database"}, "ground_state": {"method": "r²SCAN", "program": "dft", "energy_above_hull_meV_per_atom": 33, "magnetic_order": "none"}, "notes_on_the_results": {"notes": ["The mean ε₁ first rises through zero at 5.79 eV, but with an ε₂ of 3.1 that is too damped to count as a plasmon. With such a loss a zero counts only if its width is under a fifth of its energy, and this one's width is 5.75 eV. The mean ε has no plasmon up to 24 eV.", "Up to 8 eV, the mean ε₂ of the transitions between bands has local peaks of 12 at 1.6 eV and 3.5 at 7.4 eV. It is already over 1 at 0.3 eV, the lowest energy that is looked at, so no onset is given.", "The absorption of a small sphere of it in water has no strong, clear peak between 0.5 and 5 eV, but rises to 90 μm² per μm³ by 5 eV. The sphere's plasmon needs ε₁ near −3.5 and a small ε₂.", "The remaining notes are on the crystal's structure and ground state.", "The crystal lies 33 meV per atom above another structure of this formula, one from Alexandria in space group P4/mmm."]}, "run_times": {"this_property": ["r²SCAN single point with independent-particle optics (4 atoms, 1,024 k-points, 65 bands, k·p interpolation between the k-points): 38 s on 4 vCPUs (Intel Xeon)."]}}